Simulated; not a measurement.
{"formula": "CeNbO4", "space_group": "C2/c", "property": "magnetic ground state among collinear orders", "method": {"name": "r²SCAN+U (U = 1 eV on Ce)", "program": "dft", "known_error": "On oxides and halides of Ce and uranium we have tested it on only two measured magnets, which are too few to give its error."}, "notes": ["The moments are spins alone, and a site's is that within a sphere whose radius is about 0.4 of its atom's shortest bond.", "The electrons with a U may settle in several states, and this is the lowest that a search found in this cell. The moment on Ce is the spin alone, without the orbital moment, which opposes the spin and is usually larger.", "In our tests on UO₂, CeO₂ and CeF₃, the gap in r²SCAN+U was about 1 to 3 eV too narrow (against the measured gaps in Chen and Kaltsoyannis, J. Phys. Chem. C 126, 11426, 2022; Lukens et al., Chemical Science, 2023; and Itoh et al., Journal of Luminescence, 2009)."], "caution": "Some of these results are doubtful; see the notes after them.", "structure": {"cell": {"a": 7.322, "b": 11.452, "c": 5.206, "beta": 131.24}, "sites": [["Ce", "4e", 0, 0.1292, 0.25], ["Nb", "4e", 0, 0.6055, 0.25], ["O", "8f", 0.1519, 0.2946, 0.6617], ["O", "8f", 0.2388, 0.4666, 0.1856]], "relaxed_in": "r²SCAN+U (U = 1 eV on Ce)", "starting_structure": "a measured one from the Crystallography Open Database"}, "values": {"magnetic_order": "ferromagnetic", "kind_of_order_is_decided_in_this_method": false, "net_moment_μB_per_formula_unit": 1.0, "magnetisation_T": 0.14, "site_moments_μB": {"Ce": 0.94}, "list_of_orders": [{"order": "parallel spins", "energy_meV_per_magnetic_atom": 0}, {"order": "spins opposed in half of the Ce–Ce pairs at 3.91 Å, none at 3.94 Å and half at 6.80 Å", "energy_meV_per_magnetic_atom": 0.0}, {"order": "spins opposed in none of the Ce–Ce pairs at 3.91 Å, half at 3.94 Å and half at 6.80 Å", "energy_meV_per_magnetic_atom": 0.1}, {"order": "spins opposed in half of the Ce–Ce pairs at 3.91 Å, half at 3.94 Å and all at 6.80 Å", "energy_meV_per_magnetic_atom": 0.1}, {"order": "spins opposed in all of the Ce–Ce pairs at 3.91 Å, none at 3.94 Å and all at 6.80 Å", "energy_meV_per_magnetic_atom": 0.2}]}, "ground_state": {"method": "r²SCAN+U", "program": "dft", "energy_above_hull_meV_per_atom": 0}, "notes_on_the_results": {"notes": ["By their coarse meshes of k-points, the list's energies can be several meV off.", "The lowest orders that were compared lie within 1 meV per magnetic atom of each other, so in this method the crystal would order only below about 10 K, if at all, unless other pairs of spins couple more strongly.", "The magnetic order is undecided, since the lowest states are too close to rank with confidence. One of them has opposed spins and no net moment, and the values are for another.", "This is the lowest state found from 11 collinear starts. The list's distances and energies, per Ce, are from rougher runs with fewer k-points, on the structure relaxed from parallel spins. With the full k-points, and relaxed only where that promised a gain, the best other state lies within 0.1 meV per Ce of it. The gap depends on the order: in r²SCAN+U and on the same k-points, another state, with opposed spins and no net moment, has a gap that is 0.08 eV wider. The list leaves out further states, from +0.1 up."]}}